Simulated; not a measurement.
{"formula": "ScMg", "space_group": "Pmmn", "property": "Bader charges", "method": {"name": "r²SCAN, with Bader's analysis of the density", "program": "our DFT code", "known_error": "In our tests on over 100 crystals, our DFT code's and VASP's mean charges of an element differed by 0.01 e in the median, and by about 0.3 e at most, in perchlorates, where our DFT code's match a calculation with all the electrons."}, "notes": ["Sites are numbered by element in the order of the structure's list, and are given only where an element's atoms differ by 0.05 e or more.", "A Bader charge is not an oxidation state: in a salt it's usually smaller, and in an alloy it also counts how the atoms share the space.", "Our own script averages the atoms' charges, and gives any maximum of the density on a bond between two like atoms of a non-metal or metalloid to those atoms.", "Electrons between the atoms, as in an electride, count as an atom's unless the density has a maximum there."], "caution": "The crystal's structure or ground state is in some doubt; see the notes after the results.", "structure": {"origin_choice": 2, "cell": {"a": 3.405, "b": 5.145, "c": 10.777}, "sites": [["Sc", "2a", 0.25, 0.25, 0.0355], ["Sc", "2b", 0.25, 0.75, 0.2242], ["Mg", "2a", 0.25, 0.25, 0.5219], ["Mg", "2b", 0.25, 0.75, 0.7163]], "relaxed_in": "r²SCAN", "starting_structure": "a calculated one from the Open Quantum Materials Database"}, "values": {"mean_charges_e": {"Sc": 0.42, "Mg": -0.42}, "charges_of_unlike_sites_e": {"Sc1": 0.7, "Sc2": 0.14, "Mg1": -0.27, "Mg2": -0.58}, "mean_basin_volumes_Å3": {"Sc": 21.6, "Mg": 25.6}}, "ground_state": {"method": "r²SCAN", "program": "our DFT code", "energy_above_hull_meV_per_atom": 14, "magnetic_order": "ferromagnetic", "kind_of_order_is_decided_in_this_method": false}, "notes_on_the_results": {"notes": ["The remaining notes are on the crystal's structure and ground state.", "The crystal lies 14 meV per atom above another structure of this formula, one from the Materials Project in space group Pm-3m.", "The magnetic order is undecided, since the lowest states are too close to rank with confidence. DFT often gives a metal weak moments that the real one lacks, so this one's may not be real."]}, "run_times": {"this_property": ["Our DFT code, r²SCAN single point with Bader charges (8 atoms, 462 k-points, spin-polarised): 30 s on 16 vCPUs (Intel Xeon)."]}}